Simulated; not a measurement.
{"formula": "BSb", "space_group": "F-43m", "property": "relaxed structure and ground state", "method": {"name": "SCAN", "program": "VASP 6.6.1", "in_general": "The crystal is relaxed with density functional theory in VASP, a plane-wave PAW code, using SCAN, a meta-GGA functional, with spin. DFT starts from a learned potential's guess (PET-MAD or PET-OMat) where that lies near the starting structure, and from the starting structure too where the guess goes far. A few collinear magnetic orders are tried wherever a moment survives, and the relaxation keeps the starting symmetry unless such an order lowers it. All this is at 0 K, for perfectly ordered crystals, without zero-point energy, spin–orbit coupling, a Hubbard U or long-range dispersion forces. VASP gives the energies, forces and stresses, and our own optimiser moves the atoms and the cell, with the stress corrected for the finite cutoff."}, "structure": {"cell": {"a": 5.248}, "sites": [["B", "4a", 0, 0, 0], ["Sb", "4c", 0.25, 0.25, 0.25]], "relaxed_in": "SCAN", "starting_structure": "a calculated one from the Materials Project", "before_relaxation": {"space_group": "F-43m", "cell": {"a": 5.282}, "sites": [["B", "4a", 0, 0, 0], ["Sb", "4c", 0.25, 0.25, 0.25]]}}, "values": {"volume_Å3_per_atom": 18.07, "density_g_per_cm3": 6.09, "formation_energy_eV_per_atom": 0.383, "band_gap_eV": 0.88, "least_direct_gap_eV": 2.65, "magnetic_order": "none"}, "notes_on_the_results": {"notes": ["Relaxed BSb: space group F-43m, 2 atoms in the primitive cell, 18.07 Å³ per atom, 6.09 g/cm³", "Neighbours: B has 4 Sb at 2.27 Å. Sb has 4 B at 2.27 Å [SbB₄ tetrahedron]. The shortest Sb–Sb distance is 3.71 Å.", "Formation energy: 0.383 eV per atom, from α-rhombohedral B (space group R-3m) and rhombohedral Sb (space group R-3m).", "Magnetism: no moments survive from a start with parallel spins.", "Band gap (SCAN): 0.88 eV, indirect, from Γ to a point near k = (0.89, 0, 0). The least direct gap is 2.65 eV, at Γ. Here k is in the reciprocal axes of the conventional cell."]}, "run_times": {"this_calculation": ["The learned potential PET-MAD, first guess at the structure, which DFT may not use (2 atoms): 13 s on 4 vCPUs (AMD EPYC).", "VASP, SCAN single point, 2 runs (2 atoms): 28 s (5×5×5 k-mesh, spin-polarised, light settings) and 33 s (8×8×8 k-mesh) on 4 vCPUs (AMD EPYC).", "The learned potential PET-OMat, finite-difference Hessian to precondition DFT's relaxation (2 atoms): 10 s on 4 vCPUs (AMD EPYC).", "VASP, SCAN relaxation (2 atoms, 7×7×7 k-mesh, 3 steps): 65 s on 4 vCPUs (AMD EPYC).", "VASP, SCAN single point with band energies (2 atoms, 8×8×8 k-mesh, bands at 140 k-points): 81 s on 4 vCPUs (AMD EPYC).", "Together these used 15 vCPU-minutes."]}}